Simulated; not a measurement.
{"formula": "Al4SnO7", "space_group": "Pmn2_1", "property": "point defect", "of": {"defect": "Cl on O's site", "site": ["O", "4b", 0.1479, 0.1957, 0.6646]}, "method": {"name": "r²SCAN supercell at one k-point, searched from several starting structures in PBEsol, corrected for its size, and set against HSE06's band edges", "program": "VASP 6.6.1, with our DFT code for the band edges and the permittivity, and pydefect 0.10.1 for the correction"}, "notes": ["The remaining notes are on the crystal's structure and ground state.", "The gap in r²SCAN is typically 20 to 30% too narrow, by our tests."], "caution": "Some of these results are doubtful; see the notes after them.", "structure": {"cell": {"a": 12.64, "b": 5.177, "c": 4.966}, "sites": [["Al", "4b", 0.1207, 0.1699, 0], ["Al", "4b", 0.2443, 0.6732, 0.0139], ["Sn", "2a", 0, 0.6663, 0.3401], ["O", "2a", 0, 0.3104, 0.1005], ["O", "4b", 0.1237, 0.8375, 0.0835], ["O", "4b", 0.1479, 0.1957, 0.6646], ["O", "4b", 0.2199, 0.3643, 0.1676]], "relaxed_in": "r²SCAN", "starting_structure": "a calculated one from the Alexandria database"}, "values": {"host_band_gap_eV": 4.67, "stable_charges": [1, 0], "further_charges_may_be_stable": true, "transition_levels": [{"charges": "+1/0", "above_valence_band_eV": 3.77, "below_conduction_band_eV": 0.9, "kind": "electron localised at the defect"}], "formation_energy_with_fermi_level_at_valence_band_top_eV": {"+1": -1.14, "0": 2.62, "-1": 7.64}, "formation_energy_with_fermi_level_in_mid_gap_eV": 1.19, "growth_for_these_energies": {"favours_the_defect": "most", "chemical_potentials_from_elements_at_0_K_eV": {"Cl": -1.71, "O": -2.8}, "in_equilibrium_with": ["the phases into which the crystal would decompose, in its place", "solid SnO₂ from the Materials Project", "solid SnCl₂ from the Materials Project"]}, "unpaired_electrons": {"+1": 0, "0": 1}, "capture_of_a_carrier": {"charge_before": 0, "captures": "hole", "zero_phonon_line_eV": 3.77, "relaxation_energy_eV": 1.5, "mean_phonon_energy_meV": 49, "huang_rhys_factor": 30.7, "classical_barrier_to_nonradiative_capture_eV": 0.86, "emission_peak_if_radiative_eV": 2.27, "emission_width_at_300_K_eV": 0.74}}, "ground_state": {"method": "r²SCAN", "program": "our DFT code", "energy_above_hull_meV_per_atom": 110, "magnetic_order": "none"}, "notes_on_the_results": {"notes": ["Charges from +1 to −1 were calculated, in a supercell of 96 atoms whose images lie 10.4 Å apart. There, at one mean-value k-point, away from Γ, VASP relaxed 13 defect structures with PBEsol, and then, with r²SCAN, the best at each charge that the defect held. A relaxation stops, often at its first step in the second functional, once it is predicted to gain under 4 meV more in the first or 8 meV in the second, and that gain is counted. One that runs out of steps may have up to 50 meV left. The size correction (after Kumagai and Oba) uses a static permittivity of 5.7 to 8.5 by axis. Of three sites it is on the one that is lowest at a charge of +1, by 1.09 and 1.76 eV in PBEsol. Its other charges were started only there, and on another site its levels may differ. Of the four sites that O has, only three were calculated.", "Aligned by the mean electrostatic potential, HSE06's valence-band top lies 0.50 eV below r²SCAN's, and its conduction-band bottom 0.22 eV above r²SCAN's, whose gap is 3.95 eV with the supercell's settings. These values leave out spin–orbit coupling, which narrows the ground state's gap by 0.02 eV. Unless it is said below, a deep level stays put while those edges move, so its depth changes by that edge's shift.", "At the level (+1/0) the electron is localised on a single Sn (one with 3 O neighbours). Its energy is taken from the orbital that it fills, in the distorted cell with that orbital empty, since r²SCAN would spread it out, and moves with the conduction-band bottom from r²SCAN to HSE06. It isn't known whether the defect can turn negative, since no starting structure put a second electron into the first one's distortion.", "At a charge of +1, it has 1 Al at 2.15 Å, where O had 2 Al at 1.70 Å (of which 1 Al is now 2.99 Å away), and lies 0.4 Å off the site, and one Al atom has moved 1.3 Å away from the defect's site. At a charge of 0 the defect has the localised electron. 67% of its orbital is on one Sn, with 7% on one O nearby. The Sn's 3 bonds to O, of 2.20 to 2.24 Å, lengthen by between 0.07 and 0.60 Å. The Sn moves 0.46 Å relative to those neighbours.", "At a charge of −1 it or the atoms near it can rearrange, but the best such structure that was found misses being stable by 0.34 eV where it comes nearest: it has 3 Al at 2.45 to 2.97 Å, 1 Sn at 2.58 Å and 4 O at 2.74 to 2.97 Å, where O had 2 Al at 1.70 Å and 1 O at 2.92 Å (of which 1 Al is now 3.01 Å away), and lies 1.6 Å off the site.", "These energies put the crystal 110 meV per atom above its competing phases of other formulas, so it is taken as level with them, which narrows the chemical potentials' range or fixes them.", "At a charge of 0 the defect can capture a hole from the valence-band top, which frees 3.77 eV. The atoms then move, by 5.2 amu^½ Å in mass-weighted distance, and give 1.50 eV to phonons, so the emission peaks at 2.27 eV. Of that relaxation, 0.35 eV is the correction for the cell's size, mostly for the ions' polarisation beyond it. The motion and its forces are only those within the cell. By the forces that set off that motion, the phonons' mean energy is 49 meV, and so the Huang–Rhys factor is 31. That makes the band 0.64 eV wide at half its height in the cold, and 0.74 eV at 300 K. The two states' parabolas cross 0.86 eV up, which is the classical barrier to capture without light. Any error in HSE06's gap passes into these energies. Stiff modes rule the phonons' mean energy, so the Huang–Rhys factor is a lower bound. The hole is taken from its band's edge, though by this method it first traps itself in this crystal, by 0.74 eV, which would lower the zero-phonon line by as much. In our tests in GaN, this method's emission peaks were 0.15 to 0.9 eV too low.", "By this method an electron also traps itself in the perfect crystal, by 0.46 eV, so no more than the rest of its depth binds it to the defect.", "Cl₂ and O₂ are taken as no richer than at 1000 K and 1 bar, and all else is at 0 K. With the Fermi level less than 1.14 eV above the valence-band top its energy is below zero, so it would form until it had pushed the Fermi level back. No growth is in equilibrium with so unstable a crystal. Its own atoms' chemical potentials are on average 0.11 eV higher than those that are used, and one element's may be many times that, which would shift the formation energies, but not the levels. The supercell's shape and volume were held, and the strain around this Cl reaches its images, so the formation energies may be too high or too low.", "Only the nearest neighbours are listed, so longer bonds may be left out. HSE06 often makes so wide a gap too narrow, by a few tenths of an eV or, in the widest, by over 2 eV, so levels may lie further from one edge or both than is given, and one just inside the true gap may be missed. The edges' error also passes into the formation energies of charged states, and of those with a shallow or localised carrier."], "on_the_method": {"known_error": "Twenty donors' levels were 0.15 eV from measured ones on average, but the seven deeper than 0.1 eV were 0.4 off and the worst 1.4; formation energies were 0.5 eV off for Schottky and Frenkel pairs, nearly all in halides, and a like calculation of neutral oxygen vacancies was 0.8 eV off."}}, "run_times": {"this_property": ["Our DFT code, r²SCAN single point (24 atoms, 32 k-points): 14 s on 4 vCPUs (AMD EPYC).", "Our DFT code, HSE06 single point with band energies (24 atoms, 18 k-points, bands at 1 k-point): 74 s on 16 vCPUs (AMD EPYC).", "Our DFT code, r²SCAN single point with band energies (24 atoms, 64 k-points, bands at 4 k-points): 19 s on 4 vCPUs (AMD EPYC).", "Our DFT code, r²SCAN DFPT Γ-point phonons, permittivity and Born charges with their ground state (24 atoms, 32 k-points, further k-points of its own for the field's response): 62 s on 16 vCPUs (AMD EPYC).", "pydefect, finite-size charge corrections, 18 runs: 2 to 5 s each on 4 vCPUs (AMD EPYC), summing to 50 s.", "Its runs, timed or not, include those on the perfect crystal, and any on an element, but not those behind its hull of competing phases."]}}